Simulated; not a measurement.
{"formula": "C17H40N8O10", "space_group": "C2", "property": "spin–orbit splittings at the band edges", "method": {"name": "r²SCAN with spin–orbit coupling", "program": "dft", "known_error": "In our tests on 11 semiconductors with no atom heavier than tellurium, r²SCAN's split-off energies were typically 5% under the measured ones (in Carrier and Wei, arXiv:cond-mat/0403409), while its gaps are usually too narrow, and its spin splittings have had only one test against measurement (Sakano et al., arXiv:1205.3005)."}, "notes": ["The bands, and so the gap, were made self-consistent with spin–orbit coupling, with no atom moved.", "Coordinates of k are in the reciprocal axes of the conventional cell.", "The remaining notes are on the crystal's structure and ground state.", "In a crystal of molecules, the gap in r²SCAN+rVV10 was typically 35 to 45% narrower than by G₀W₀ in our tests."], "structure": {"cell": {"a": 18.482, "b": 4.945, "c": 13.491, "beta": 100.75}, "sites": [["C", "2a", 0, 0, 0], ["C", "4c", 0.0338, 0.5744, 0.3493], ["C", "4c", 0.0529, 0.1665, 0.9498], ["C", "4c", 0.076, 0.4619, 0.4495], ["C", "4c", 0.0883, 0.6514, 0.2817], ["C", "4c", 0.1019, 0.9748, 0.9038], ["C", "4c", 0.1349, 0.4215, 0.2522], ["C", "4c", 0.1888, 0.5287, 0.1891], ["C", "4c", 0.2174, 0.3872, 0.7881], ["H", "4c", -0.0063, 0.4261, 0.3126], ["H", "4c", 0.0228, 0.2992, 0.8914], ["H", "4c", 0.0329, 0.8666, 0.0557], ["H", "4c", 0.0351, 0.8983, 0.7018], ["H", "4c", 0.0303, 0.9733, 0.4009], ["H", "4c", 0.0443, 0.7835, 0.5868], ["H", "4c", 0.0568, 0.7438, 0.2132], ["H", "4c", 0.0877, 0.2937, 0.0058], ["H", "4c", 0.0998, 0.2686, 0.2083], ["H", "4c", 0.1244, 0.809, 0.3209], ["H", "4c", 0.1424, 0.6892, 0.7578], ["H", "4c", 0.1577, 0.5119, 0.6507], ["H", "4c", 0.1585, 0.6406, 0.1246], ["H", "4c", 0.1651, 0.3188, 0.3192], ["H", "4c", 0.1735, 0.111, 0.5125], ["H", "4c", 0.1956, 0.5786, 0.9123], ["H", "4c", 0.2173, 0.3621, 0.1592], ["H", "4c", 0.2403, 0.9174, 0.5137], ["H", "4c", 0.227, 0.8696, 0.0653], ["H", "4c", 0.2546, 0.6679, 0.3261], ["O", "4c", 0.0859, 0.21, 0.4548], ["O", "4c", 0.0936, 0.9599, 0.8088], ["O", "4c", 0.1013, 0.6276, 0.5172], ["O", "4c", 0.1465, 0.8314, 0.9634], ["O", "4c", 0.2271, 0.0972, 0.5353], ["N", "4c", 0.0066, 0.8241, 0.6331], ["N", "4c", 0.1666, 0.531, 0.727], ["N", "4c", 0.2261, 0.4272, 0.8873], ["N", "4c", 0.2413, 0.7084, 0.2504]], "relaxed_in": "r²SCAN+rVV10", "starting_structure": "a measured one from the Crystallography Open Database"}, "values": {"r²SCAN_gap_without_the_coupling_eV": 5.08, "r²SCAN_gap_with_the_coupling_eV": 5.08, "valence_top_at": "zone-boundary point k = (0, 0, 0.5)", "conduction_bottom_at": "Γ", "valence_spin_splitting_meV": 0, "valence_spin_splitting_coefficient_α_eV_Å": "under 0.05", "conduction_spin_splitting_meV": 0, "conduction_spin_splitting_coefficient_α_eV_Å": "under 0.05"}, "ground_state": {"method": "r²SCAN+rVV10", "program": "dft", "energy_above_hull_meV_per_atom": 82, "magnetic_order": "none"}, "notes_on_the_results": {"notes": ["Without the coupling, neither edge is a threefold level that lies clear of the other bands, so no split-off energy is given.", "Spins at the valence edge: the band's two branches lie within 1 meV of each other. Near the zone-boundary point k = (0, 0, 0.5) they have no splitting that is linear in k, or one with a coefficient under 0.05 eV Å.", "Spins at the conduction edge: the band's two branches lie within 1 meV of each other. Near Γ they have no splitting that is linear in k, or one with a coefficient under 0.05 eV Å.", "The remaining notes are on the crystal's structure and ground state.", "Its volume ends 6% smaller than in the measured structure from which it began. The calculation leaves out thermal and zero-point expansion."]}, "run_times": {"this_property": ["r²SCAN single point, 2 runs (75 atoms): 15 s (80 k-points) and 20 s (25 k-points) on 16 vCPUs.", "r²SCAN single point with band energies, 2 runs (75 atoms, 25 k-points): 14 s (bands at 34 k-points) and 22 s (bands at 10 k-points) on 16 vCPUs.", "r²SCAN+SOC single point with band energies (75 atoms, 25 k-points, with a search for the band edges over many further k-points): 76 s on 16 vCPUs (AMD EPYC).", "Together these used 39 vCPU-minutes."]}}